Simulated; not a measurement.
{"formula": "InVI2F", "space_group": "P4/mmm", "property": "orbital make-up of the electronic states", "method": {"name": "r²SCAN+U+rVV10 (U = 1 eV on V), with Löwdin's projections of the states", "program": "our DFT code", "known_error": "In our tests on eleven compounds of Cr to Ni, VASP's U, which acts on other orbitals than our DFT code's, gave the d states 1 to 9 points more of the valence edge, in one made the lowest empty state another band's, and moved the d states' centre up by up to 0.4 eV and the anion's p down by up to 0.6 in the five where those were compared, while another choice of orbitals often changes a share by 10 to 60% of itself."}, "notes": ["Our DFT code projects the states on free atoms' orbitals, made orthogonal by Löwdin's method, and our own script averages over energy, so counts and shares are approximate.", "A shell's centre is the mean energy of the middle 80% of its filled states, over all its element's atoms, and its marks are the means around their 10% and 90% points. Its count includes its share of the bonds, so a formally empty shell has one too.", "What a shell has below the lowest energy that is counted, as in the 2s bands of N, O and F, is left out, so its count can be short.", "Energies are from the valence-band top, and states are counted down to −12 eV, or −17 for In 5s. A shell may have gaps between its marks, so its centre is a mean and needn't be a level. Weight in a distant band can pull a mark far out, and the centre too.", "The U lowers the filled states of the shell that it acts on and raises the empty ones, so these figures depend on its size.", "The shares of the highest filled and the lowest empty state are means over any states that are degenerate with them. Those within 0.3 eV can differ, since a flatter band nearby can outweigh that state.", "The rest of the states lies in shells that aren't named, such as most elements' outer s, or in no orbital, as between the atoms. Most metals' empty p shells aren't projected on, so their neighbours' counts and shares take in part of that weight.", "These states are calculated without spin–orbit coupling, which would split I 5p and In 5p.", "The remaining notes are on the crystal's structure and ground state.", "In our tests on five chlorides and bromides, the gap in r²SCAN with a U was up to 1.5 eV too narrow. We have tested no fluoride, whose gap may be several eV too narrow.", "r²SCAN+U+rVV10 can choose the wrong magnetic order, or give one to a crystal that really has none."], "structure": {"cell": {"a": 5.788, "c": 4.067}, "sites": [["In", "1a", 0, 0, 0], ["V", "1d", 0.5, 0.5, 0.5], ["I", "2e", 0, 0.5, 0.5], ["F", "1c", 0.5, 0.5, 0]], "relaxed_in": "r²SCAN+U+rVV10 (U = 1 eV on V)", "starting_structure": "a calculated one from the Alexandria database"}, "values": {"filled_shells": {"In 5s": {"electrons_per_atom": 1.9, "centre_eV": -3.5, "lower_mark_eV": -5.7, "upper_mark_eV": -1.0}, "In 5p": {"electrons_per_atom": 0.8, "centre_eV": -3.35, "lower_mark_eV": -5.2, "upper_mark_eV": -1.6}, "V 3d": {"electrons_per_atom": 3.5, "centre_eV": -1.24, "lower_mark_eV": -4.7, "upper_mark_eV": -0.4}, "I 5p": {"electrons_per_atom": 5.3, "centre_eV": -3.1, "lower_mark_eV": -5.0, "upper_mark_eV": -1.5}, "F 2p": {"electrons_per_atom": 5.7, "centre_eV": -5.32, "lower_mark_eV": -6.5, "upper_mark_eV": -3.7}}, "shares_within_0.3_eV_of_the_valence_band_top_percent": {"V 3d": 55, "I 5p": 26, "In 5s": 13, "F 2p": 5, "In 5p": 1, "the rest": 1}, "shares_within_0.3_eV_of_the_conduction_band_bottom_percent": {"In 5p": 80, "I 5p": 4, "V 3d": 3, "In 5s": 1, "the rest": 12}, "shares_of_the_highest_filled_state_percent": {"I 5p": 41, "In 5s": 39, "V 3d": 19, "the rest": 1}, "shares_of_the_lowest_empty_state_percent": {"In 5p": 85, "V 3d": 2, "the rest": 12}}, "ground_state": {"method": "r²SCAN+U+rVV10", "program": "our DFT code", "energy_above_hull_meV_per_atom": 131, "magnetic_order": "antiferromagnetic"}, "run_times": {"this_property": ["Our DFT code, r²SCAN+U+rVV10 single point with density of states (10 atoms, 5×5×5 k-mesh, 10×10×10 k-mesh for the density of states, spin-polarised): 71 s on 16 vCPUs (Intel Xeon)."]}}